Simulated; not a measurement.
{"formula": "Rb2CaThTe4", "space_group": "P2/m", "property": "electric field gradients and quadrupole couplings", "method": {"name": "r²SCAN+rVV10", "program": "dft", "known_error": "In our tests on 74 crystals, 83 quadrupole couplings of various elements lay typically 10% from the measured ones, and within 25% four times in five, though small ones can be far off."}, "notes": ["The gradients are for atoms at rest. Vzz is the tensor's principal value of largest size. A coupling is the size of eQVzz/h, for the isotope's tabulated quadrupole moment Q (Stone, IAEA, INDC(NDS)-0833, 2021). A site's number counts its element's sites in the structure's order.", "Spin–orbit coupling is left out, which can move the gradients at and beside Th and Te. In our tests it moved some heavy elements' by next to nothing, and Bi's in Bi₂Se₃ by over half.", "We haven't compared a gradient at Th with measurement, so the known error doesn't cover it.", "The remaining notes are on the crystal's structure and ground state.", "The gap in r²SCAN+rVV10 is typically 20 to 30% too narrow, by our tests.", "With spin–orbit coupling a gap in r²SCAN+rVV10 is usually too narrow, so it needn't be nearer the real one than the gap without."], "structure": {"cell": {"a": 7.947, "b": 4.639, "c": 8.827, "beta": 107.58}, "sites": [["Rb", "1a", 0, 0, 0], ["Rb", "1e", 0.5, 0.5, 0], ["Ca", "1f", 0, 0.5, 0.5], ["Th", "1g", 0.5, 0, 0.5], ["Te", "2m", 0.2425, 0, 0.7045], ["Te", "2n", 0.2695, 0.5, 0.2932]], "relaxed_in": "r²SCAN+rVV10", "starting_structure": "a calculated one from the Alexandria database"}, "values": {"sites": {"Rb1": {"Vzz_1e21_V_per_m2": -2.85, "asymmetry": 0.26, "Vzz_axis": "at 51° to its shortest bond (to Te)", "isotope": "87Rb", "quadrupole_coupling_size_MHz": 9.21, "highest_NQR_line_MHz": 4.65}, "Rb2": {"Vzz_1e21_V_per_m2": -3.24, "asymmetry": 0.32, "Vzz_axis": "at 49° to its shortest bond (to Te)", "isotope": "87Rb", "quadrupole_coupling_size_MHz": 10.4, "highest_NQR_line_MHz": 5.31}, "Ca": {"Vzz_1e21_V_per_m2": 0.58, "asymmetry": 0.26, "isotope": "43Ca", "quadrupole_coupling_size_MHz": 0.569, "highest_NQR_line_MHz": 0.121}, "Th": {"Vzz_1e21_V_per_m2": -13.2, "asymmetry": 0.55, "isotope": "229Th", "quadrupole_coupling_size_MHz": 990, "highest_NQR_line_MHz": 282}, "Te1": {"Vzz_1e21_V_per_m2": 1.31, "asymmetry": 0.16}, "Te2": {"Vzz_1e21_V_per_m2": -4.02, "asymmetry": 0.35}}}, "ground_state": {"method": "r²SCAN+rVV10", "program": "dft", "energy_above_hull_meV_per_atom": 0, "magnetic_order": "none"}, "run_times": {"this_property": ["r²SCAN+rVV10 single point with electric field gradients (8 atoms, 140 k-points): 35 s on 4 vCPUs (Intel Xeon)."]}}